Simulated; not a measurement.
{"formula": "MgInGa4", "space_group": "Immm", "property": "optical response and colour of a metal", "method": {"name": "r²SCAN", "program": "dft", "known_error": "In our tests on 21 metals, its reflectance near 633 nm missed the measured one by 4 percentage points in the median, but by 19 to 28 in copper, TiN and AuAl₂, and in an earlier test by 38 in VN."}, "notes": ["The spectrum is that of independent particles, without local fields or spin–orbit coupling. The free electrons' damping isn't calculated, but taken as 0.1 eV. The transitions between bands are smeared by 0.1 eV, and their lifetimes, which would smooth peaks and dips, are left out.", "A reflectance is a flat surface's at normal incidence, and the colour is that of its mirror reflection in daylight. They and ε are means over polarisations. The film is free-standing and has that mean ε, and the sunlight is AM1.5G. The sphere is far smaller than the wavelength, and a value for a range is a mean over photon energy.", "The lowest plasmon is taken as the first energy at which ε₁ rises through zero with an ε₂ under 2, or under 5 if that zero is sharp. The strongest peak of energy loss can lie far higher. Over 8 eV ε₁ often grazes zero, so the plasmon can be many eV wide, and another zero could have counted. Its energy hasn't been tested against measurement."], "values": {"unscreened_plasma_energy_of_free_electrons_eV": 7.29, "least_unscreened_plasma_energy_over_polarisations_eV": 5.8, "polarisation_of_plasmon_and_onset": "along c", "lowest_plasmon_eV": 12.88, "interband_onset_eV": null, "reflectance_percent": {"450 nm": 82, "550 nm": 77, "633 nm": 73, "650 nm": 72}, "permittivity_at_633_nm": {"ε1": -17, "ε2": 34}, "interband_ε2": {"0.5 eV": 61, "0.75 eV": 64, "1 eV": 55, "1.25 eV": 52, "1.5 eV": 44, "2 eV": 33, "3 eV": 14, "5 eV": 2.3}, "plasmonic_quality_−ε1/ε2_at_633_nm": 0.5, "colour_CIELAB": {"L*": 90, "a*": 0, "b*": -4, "C*": 4}, "sunlight_absorbed_by_an_opaque_piece_percent": 24, "daylight_through_a_10_nm_film_percent": 10, "width_of_hyperbolic_range_eV": 0.0, "absorption_of_a_small_sphere_in_water_um2_per_um3": {"400 to 700 nm": 5.0, "700 to 1350 nm": 2.6}, "mean_interband_ε2_from_800_to_2500_nm": 54}, "structure": {"cell": {"a": 4.245, "b": 7.243, "c": 7.912}, "sites": [["Mg", "2a", 0, 0, 0], ["In", "2d", 0.5, 0, 0.5], ["Ga", "8l", 0, 0.3056, 0.3268]], "relaxed_in": "r²SCAN", "starting_structure": "a calculated one from the Alexandria database"}, "ground_state": {"method": "r²SCAN", "program": "dft", "energy_above_hull_meV_per_atom": 83, "magnetic_order": "none"}, "notes_on_the_results": {"notes": ["The free electrons' plasma energy is 7.29 eV (5.8 along a, 6.7 along b and 9.0 along c). The plasmon is given for light polarised along c, where the crystal conducts best. With the transitions between bands, the lowest plasmon lies at 12.88 eV, where that polarisation's ε₁ rises through zero and ε₂, with the free electrons' part, is 0.08.", "For light polarised along c, the ε₂ of the transitions between bands is already over 1 at 0.3 eV, the lowest energy that is looked at, so no onset is given. A clear window, in which it stays under 1 just above the plasmon, is looked for only where the plasmon lies under 5 eV.", "At 633 nm, by axis, ε is 18 + 31i along a, −25 + 46i along b and −44 + 26i along c. Depending on the polarisation, it reflects 56% along a, 76% along b and 87% along c, a contrast of 31 points.", "The absorption of a small sphere of it in water has no strong, clear peak between 0.5 and 5 eV, but rises to 53 μm² per μm³ by 5 eV. The sphere's plasmon needs ε₁ near −3.5 and a small ε₂.", "From 1.04 eV to 2.31 eV, ε₁ is negative for one polarisation and positive for another. But to count as hyperbolic it has to be larger in size than ε₂ in both, and no such range is 0.05 eV wide. Within that stretch it comes nearest at 2.00 eV, where ε is 20 + 35i along a, −25 + 43i along b and −44 + 25i along c."]}, "run_times": {"this_property": ["r²SCAN single point with independent-particle optics (6 atoms, 540 k-points, 270-point k-mesh for the optics, 75 bands, k·p interpolation between the k-points): 68 s on 4 vCPUs (AMD EPYC)."]}}